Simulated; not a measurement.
{"fragment": "CHCHCHCHCH", "formula": "C5H5", "face": "θ-CuAl₂(001)", "about": "Part of a network of reactions for the thermal atomic layer deposition of CuAl2 on itself. The slab was cut from the crystal at rev-vdW-DF2's lattice (a = 6.044, c = 4.870 Å), and is 7.1 Å thick, with its lowest 55% of atoms held and Al outermost. In rev-vdW-DF2 it had the lowest surface energy of 29 endings of 9 low-index faces that aren't polar, each in its smallest cell, at chemical potentials midway between those of the film's equilibria with its two neighbouring solids. In rev-vdW-DF2's tests of this slab with Cl, CO and an adatom, a finer k-mesh than the energies' moved an energy of adsorption by up to 0.07 eV (5.8%), a wider cell (where the site was the same) by 0.02 eV (1.8%), and more held layers by 0.10 eV (8.0%), where the percentages are of those energies' mean size. The film is taken to be this form of the crystal, though it may grow in another, or be amorphous.", "method": "Plane-wave PAW DFT. rev-vdW-DF2 made the structures and vibrations, from starts that learned potentials proposed, and r²SCAN+rVV10, optB88-vdW and RPBE are single points on those structures. optB88-vdW is close kin to rev-vdW-DF2, so their agreement shows little, and RPBE has no dispersion, so it binds large fragments too weakly. A star marks what is adsorbed. Each fragment is alone in its cell on a clean face, where a film that grows is crowded and rough. Energies are electronic, with no zero-point energy unless they say so. The slab is Al64Cu24, with its lowest 48 atoms held, in a cell of 1.46 nm² by 25 Å, with a dipole correction. Its k-mesh is 3×3 for structures and 3×3 for energies, which are extrapolated from a Gaussian smearing of 0.2 eV. Each energy had a search for lower electronic states. rev-vdW-DF2's also tested for a magnet, and the other methods have spin only where it found one. Free molecules and solids were relaxed in rev-vdW-DF2 too, in cells and meshes of their own, and each method has one cutoff for them and the slab. Atoms count as bonded within 1.22 times the sum of their covalent radii plus 0.1 Å, and hollows of different stacking aren't told apart. Wavenumbers are with the slab held still, so by the reduced mass the stretch of a bond to one of its atoms is too low, by up to about half where that atom is much the lighter.", "search": "The learned potential PET-MAD relaxed 112 starts, which were made by docking it at random sites. It then tried 96 changes to the lowest. Another learned potential relaxed 144 more starts. DFT relaxed 5 of the proposed structures.", "known_errors": ["Against 9 binding energies of H, O and small molecules on Ru, Rh and Ir, derived from measurements, the mean absolute error was 0.33 eV (29% of the mean size) in rev-vdW-DF2, 0.49 (43%) in r²SCAN+rVV10, 0.33 (29%) in optB88-vdW and 0.29 (25%) in RPBE. In rev-vdW-DF2, all of them were too strong. RPBE's error is mostly that of NH₃ and two alkanes, which it binds too weakly or not at all. In rev-vdW-DF2, 7 differences between them of over 0.2 eV (0.61 on average) were 25% off, and 100% had the right sign. So rev-vdW-DF2 missed our pass mark (0.2 eV and 25%, with differences under 50% off and 85% right in sign). Trends between faces are barely tested. No measured case had a halogen, a precursor or a large ligand, or was on Mo or a compound.", "A random 75 early fragments were searched again, about three times as hard and from another seed. In rev-vdW-DF2 that found a state over 0.1 eV lower (3% of a mean formation energy) in 6 of them, by at most 0.8 eV. The larger ones among them had had about 50 to 65 starts on PET-MAD, where later ones have 112."], "first_starts_that_became_something_else_on_PET-MAD": {"cyclo[CH(CHCH)CHCH]*": 5, "(Cp)*": 2}, "formation_energy_eV": {"reaction": "5 CH4(g) → CHCHCHCHCH* + 7.5 H2(g)", "rev-vdW-DF2": 5.06, "r²SCAN+rVV10": 5.61, "optB88-vdW": 4.92, "RPBE": 6.56, "range": "1.64 eV, 30% of their mean size (0.69 eV without RPBE)", "signs": "agree"}, "in_rev-vdW-DF2": {"bonded": "C to 2 Al (×2); C to 1 Al (×2)", "bonds_to_the_slab_Å": {"C1–Al(s)": [1.99, 2.05], "C3–Al(s)": [2.26], "C7–Al(s)": [2.17], "C9–Al(s)": [1.94, 2.06]}, "own_bonds_Å": {"C1–C3": 1.51, "C3–C5": 1.4, "C5–C7": 1.45, "C7–C9": 1.52}, "bader_charge_e": -3.44, "bader_charges_e": {"C1": -1.3, "C3": -0.33, "C5": -0.06, "C7": -0.47, "C9": -1.31}, "work_function_eV": {"clean": 4.06, "with_it": 4.03}, "largest_move_of_a_slab_atom_Å": 0.58, "wavenumbers_cm-1": "184 198 268 286 332 398 462 520 533 551 617 671 694 741 811 851 942 1008 1048 1073 1088 1215 1226 1243 1441 2847 2923 2925 2929 2969", "poses_and_their_eV_above_it_on_the_structures_mesh": [["C to 2 Al (×2); C to 1 Al (×2)", 0.0], ["C to 2 Al (×2); C to 1 Al", 0.27], ["C to 2 Al (×2); C to 1 Al", 0.29], ["C to 2 Al (×2); C to 1 Al (×2)", 0.35], ["C to 1 Al (×2); C to 2 Al", 0.38]], "structure_Å": "C1 0.00 0.00 1.48; H2 0.62 0.43 2.29; C3 -1.02 -1.03 1.89; H4 -0.66 -2.04 2.12; C5 -2.36 -0.78 2.22; H6 -2.66 0.26 2.45; C7 -3.41 -1.77 2.05; H8 -4.20 -1.77 2.82; C9 -2.93 -3.09 1.47; H10 -2.26 -3.67 2.15; Al(s) 1.23 -0.79 0.05; Al(s) -0.82 1.29 0.21; Al(s) -1.72 -2.17 0.08; Al(s) -4.53 -0.99 0.36; Al(s) -3.96 -4.21 0.27"}, "run_times": ["a search for a fragment's poses with the learned potential PET-MAD (98 atoms): 871 s on 16 vCPUs (AMD EPYC).", "relaxations with a learned potential, and not DFT (98 atoms): 15 s on one shared H100.", "rev-vdW-DF2 relaxation of a slab, 6 runs (88 to 98 atoms): 45 to 515 s each on 16 vCPUs (AMD EPYC, Intel Xeon).", "rev-vdW-DF2 single point on a slab, with a search for lower electronic states, 3 runs (88 to 98 atoms): 29 to 243 s each on 16 vCPUs (AMD EPYC).", "r²SCAN+rVV10 single point on a slab, with a search for lower electronic states, 2 runs (88 to 98 atoms): 112 to 170 s each on 16 vCPUs (AMD EPYC).", "optB88-vdW single point on a slab, with a search for lower electronic states, 2 runs (88 to 98 atoms): 32 to 75 s each on 16 vCPUs (AMD EPYC).", "RPBE single point on a slab, with a search for lower electronic states, 2 runs (88 to 98 atoms): 34 to 107 s each on 16 vCPUs (AMD EPYC).", "rev-vdW-DF2 force constants of an adsorbate by finite differences in the DFT code, 2 runs (98 atoms): 922 to 957 s each on 16 vCPUs (AMD EPYC)."]}